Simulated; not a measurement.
{"formula": "Sr2Mg12Ga7", "space_group": "P-3", "property": "electric field gradients and quadrupole couplings", "method": {"name": "r²SCAN", "program": "dft", "known_error": "In our tests on 74 crystals, 83 quadrupole couplings of various elements lay typically 10% from the measured ones, and within 25% four times in five, though small ones can be far off."}, "notes": ["The gradients are for atoms at rest. Vzz is the tensor's principal value of largest size. A coupling is the size of eQVzz/h, for the isotope's tabulated quadrupole moment Q (Stone, IAEA, INDC(NDS)-0833, 2021). A site's number counts its element's sites in the structure's order."], "caution": "Some of these results are doubtful; see the notes after them.", "values": {"sites": {"Sr": {"Vzz_1e21_V_per_m2": -2.52, "asymmetry": 0.0, "isotope": "87Sr", "quadrupole_coupling_size_MHz": 18.6, "highest_NQR_line_MHz": 3.09}, "Mg1": {"Vzz_1e21_V_per_m2": 0.39, "asymmetry": 0.74, "isotope": "25Mg", "quadrupole_coupling_size_MHz": 1.85, "highest_NQR_line_MHz": 0.512}, "Mg2": {"Vzz_1e21_V_per_m2": 0.93, "asymmetry": 0.47, "isotope": "25Mg", "quadrupole_coupling_size_MHz": 4.47, "highest_NQR_line_MHz": 1.29}, "Ga1": {"Vzz_1e21_V_per_m2": 8.17, "asymmetry": 0.0, "Vzz_axis": "along c", "isotope": "69Ga", "quadrupole_coupling_size_MHz": 33.8, "highest_NQR_line_MHz": 16.9}, "Ga2": {"Vzz_1e21_V_per_m2": 1.34, "asymmetry": 0.89, "Vzz_axis": "at 72° to its shortest bond (to Mg)", "isotope": "69Ga", "quadrupole_coupling_size_MHz": 5.55, "highest_NQR_line_MHz": 3.11}}}, "structure": {"cell": {"a": 11.25, "c": 4.316}, "sites": [["Sr", "2d", "1/3", "2/3", 0.2443], ["Mg", "6g", 0.0483, 0.4308, 0.7488], ["Mg", "6g", 0.1125, 0.2622, 0.2499], ["Ga", "1a", 0, 0, 0], ["Ga", "6g", 0.125, 0.7104, 0.7469]], "relaxed_in": "r²SCAN", "starting_structure": "a calculated one from the Alexandria database"}, "ground_state": {"method": "r²SCAN", "program": "dft", "energy_above_hull_meV_per_atom": 23, "magnetic_order": "none"}, "notes_on_the_results": {"notes": ["At Ga2, a coarser mesh of k-points changes the gradient by 14%.", "By Löwdin's projections, Ga1's p orbital along the axis of Vzz holds 0.95 electrons, and the two across it 1.16 each on average; Ga2's p orbital along the axis of Vzz holds 1.13 electrons, and the two across it 1.19 each on average. These counts move charge from anions to cations, so they compare only between sites with like neighbours, and to about 0.03 electron. In our tests such counts followed large changes of a gradient, but not always those of about 10%.", "At Sr, Mg1 and Mg2, a coarser mesh of k-points may change the gradient by up to a quarter, or by 0.04 × 10²¹ V/m² where it is small.", "Where the asymmetry is near 1, Vzz's sign and axis say little."]}, "run_times": {"this_property": ["r²SCAN single point with electric field gradients, 2 runs (21 atoms): 10 s (192 k-points) and 27 s (486 k-points) on 16 vCPUs (AMD EPYC).", "r²SCAN single point (21 atoms, 192 k-points): 22 s on 16 vCPUs (AMD EPYC).", "Together these used 16 vCPU-minutes."]}}